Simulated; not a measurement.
{"fragment": "AlH(CH3)2", "formula": "AlC2H7", "covered_by": "CH3CH(CH3)O*, 5 in the cell, or 3.6 a nm²", "face": "Al₃Ti(110)", "about": "Part of a network of reactions for the thermal atomic layer deposition of Al3Ti on itself. The slab was cut from the crystal at rev-vdW-DF2's lattice (a = 3.833, c = 8.610 Å), and is 8.1 Å thick, with its lowest 57% of atoms held and Al outermost. In rev-vdW-DF2 it had the lowest surface energy of 23 endings of 9 low-index faces that aren't polar, each in its smallest cell, at chemical potentials midway between those of the film's equilibria with its two neighbouring solids. In rev-vdW-DF2's tests of this slab with Cl, CO and an adatom, a finer k-mesh than the energies' moved an energy of adsorption by up to 0.03 eV (1.9%), a wider cell (where the site was the same) by 0.007 eV (0.5%), and more held layers by 0.07 eV (4.5%), where the percentages are of those energies' mean size.", "method": "Plane-wave PAW DFT in our DFT code. rev-vdW-DF2 made the structures and vibrations, from starts that learned potentials proposed, and r²SCAN+rVV10, optB88-vdW and RPBE are single points on those structures. optB88-vdW is close kin to rev-vdW-DF2, so their agreement shows little. RPBE has no dispersion, so it binds large fragments too weakly, to the slab and to each other. A star marks what is adsorbed. Energies are electronic, with no zero-point energy unless they say so. PET-MAD ran with D3 dispersion. The slab is Al66Ti18, with its lowest 48 atoms held, in a cell of 1.40 nm² by 30 Å, with a dipole correction. Its k-mesh is 2×2 shifted for structures and 3×3 shifted for energies, which are extrapolated from a Gaussian smearing of 0.2 eV. Each energy had a search for lower electronic states. rev-vdW-DF2's also tested for a magnet, and the other methods have spin only where it found one. In a bond or a structure the slab's atoms are marked (s) and the layer's (l), and z is from the slab's highest atom under the layer alone. Atoms count as bonded within 1.22 times the sum of their covalent radii plus 0.1 Å, and hollows of different stacking aren't told apart. Wavenumbers are with the slab held still, so by the reduced mass the stretch of a bond to one of its atoms is too low, by up to about half where that atom is much the lighter. The layer is held still too, so the stretch of a heavy atom's bond to one of its light atoms can be several times too low. The layer's copies are spectators, and whatever the equation names is added to them. Every structure has that same count, which stay whole on the slab but are arranged anew, and its energy is taken against the layer alone, as its own search arranged it, which needn't be the lowest way. What is added can squeeze the spectators into the rest of a small cell, which can cost more than on a wide face at this coverage. Only a metal atom that is added, bare or in a complex, may bond to spectators, and not if one of its ligands is their like. Any other bond to one counts as another species, and so as another step. Whether such a layer would form, or last at a process's temperature, isn't tested here.", "the_layer_alone_in_rev-vdW-DF2": {"copies_by_their_bonds": {"O to 2 Al": 5}}, "known_errors": ["Against 9 binding energies of H, O and small molecules on Ru, Rh and Ir, derived from measurements, the mean absolute error was 0.33 eV (29% of the mean size) in rev-vdW-DF2, 0.49 (43%) in r²SCAN+rVV10, 0.33 (29%) in optB88-vdW and 0.29 (25%) in RPBE. In rev-vdW-DF2, all of them were too strong. RPBE's error is mostly that of NH₃ and two alkanes, which it binds too weakly or not at all. In rev-vdW-DF2, 7 differences between them of over 0.2 eV (0.61 on average) were 25% off, and 100% had the right sign. So rev-vdW-DF2 missed our pass mark (0.2 eV and 25%, with differences under 50% off and 85% right in sign). Trends between faces are barely tested. No measured case had a halogen, a precursor or a large ligand, or was on Mo or a compound.", "In all 26 whole reactions that were checked against tabulated enthalpies (of metal halides, carbonyls and RuO₄), all four methods put the way from the gaseous precursor to the film too far uphill, by a mean 1.6 to 1.9 eV a molecule (47% to 57% of the mean size). Their spread doesn't show this error, and how it's shared among the steps is unknown.", "That check is of clean faces. Among spectators only two values were checked, water's binding among O on Ru and CO's barrier to burning among O on Rh (with 0.44 of a layer, against the measured 0.5), and the mean absolute error was 0.18 eV (20% of the mean size) in rev-vdW-DF2, 0.33 (37%) in r²SCAN+rVV10, 0.18 (21%) in optB88-vdW and 0.27 (30%) in RPBE. These are too few for a pass.", "A lower arrangement may exist. A fragment that is no step's reactant has seldom had such a start.", "Of 161 random states and tops on covered faces, a search twice as long from another seed found one lower by over 0.1 eV for 29 (18%), by 1.12 eV at most, and only a higher one for 25. It found one for 1 of the 2 that had none.", "In 14 random cases with no spin in the narrower cells, VASP's r²SCAN+rVV10 gave the saddles' heights over their two ends within 0.008 eV of this program's on average (1.0% of their mean size), and 0.04 eV at worst."], "search": "The learned potential PET-MAD relaxed 56 starts, and then 32 changes to the lowest. The starts brought the free molecule down onto the layer or into a hole in it, or took its poses from the clean face, so a lower form may lie behind a barrier. Some were set aside, as it broke up (1 start). Another learned potential relaxed the lowest again. DFT relaxed 6 of the proposed structures.", "reaction": "AlH(CH3)2(g) → AlH(CH3)2*", "its_energy_eV": {"covered": {"rev-vdW-DF2": -0.73, "r²SCAN+rVV10": -0.81, "optB88-vdW": -0.95, "RPBE": 0.35, "range": "1.30 eV, 183% of their mean size (0.22 eV without RPBE)", "signs": "differ, but only by RPBE's"}, "clean": {"rev-vdW-DF2": -1.48, "r²SCAN+rVV10": -1.7, "optB88-vdW": -1.43, "RPBE": -0.81}}, "rise_from_the_clean_face_eV": {"rev-vdW-DF2": 0.76, "r²SCAN+rVV10": 0.89, "optB88-vdW": 0.48, "RPBE": 1.16, "range": "0.68 eV, 83% of their mean size (0.41 eV without RPBE)", "signs": "agree"}, "entrance": "PET-MAD pressed the molecule through the layer onto the slab and lifted it off in several ways, and DFT relaxed only the highest point of the lowest one or two, with the height of its centre held and springs that keep its bonds from stretching far, which can raise it. A point whose layer then moved by over 0.8 Å is passed over, so the easiest way in may be lower. It lay 5.5 Å from the slab, and at -0.06 eV against the free molecule in rev-vdW-DF2. So no clear barrier over the gas was seen, but the potential may hide one further in. The layer moved by up to 0.5 Å in that relaxation, so a point further in may lie higher.", "in_rev-vdW-DF2": {"bonded": "H to 1 Al; Al to a spectator's O", "bonded_on_the_clean_face": "Al to 2 Al and 1 Ti; C to 1 Al; H to 1 Al", "bonds_to_the_slab_Å": {"H10–Al(s)": [1.77]}, "own_bonds_Å": {"Al1–C2": 1.98, "Al1–C6": 1.99, "Al1–H10": 1.73}, "bader_charge_e": -0.0, "bader_charges_e": {"Al1": 2.32, "C2": -0.69, "C6": -0.68}, "work_function_eV": {"the_layer_alone": 2.86, "with_it": 3.31}, "wavenumbers_cm-1": "59 114 128 142 160 207 216 257 297 484 561 582 602 649 675 709 724 1171 1181 1402 1403 1411 1414 1617 2907 2924 2980 2990 3002 3016", "to_the_nearest_spectators_Å": ["Al1–O(l) 1.89", "H5–H(l) 2.11", "H8–H(l) 2.90"], "structure_Å": "Al1 0.00 0.00 2.93; C2 1.90 -0.04 3.47; H3 2.13 -0.97 4.02; H4 2.60 0.01 2.62; H5 2.14 0.79 4.15; C6 -1.19 0.78 4.32; H7 -0.65 1.68 4.67; H8 -2.16 1.13 3.93; H9 -1.39 0.16 5.21; H10 -0.33 1.22 1.75; Al(s) -0.29 1.83 0.09; O(l) -0.40 -1.68 2.16; H(l) 1.91 2.55 3.03; H(l) -1.94 3.61 2.44"}, "notes": ["AlH(CH3)2* is bound differently on the clean face (Al to 2 Al and 1 Ti; C to 1 Al; H to 1 Al), so the two faces' values are of unlike states."], "doubts": ["Some of these results are doubtful; see the notes after them."], "notes_on_the_results": {"doubts": ["In rev-vdW-DF2 1 of 6 starts of AlH(CH3)2* didn't stay as they were. The lowest of those became AlH(CH3)* + CH3*, 0.03 eV above the given state, which may be short-lived.", "In rev-vdW-DF2 2 of 6 starts of AlH(CH3)2* on the clean face didn't stay as they were. The lowest of those became AlH(CH3)* + CH3*, 0.03 eV below the given state, which may be short-lived."]}, "run_times": ["a search for a fragment's layers with the learned potential PET-MAD (216 atoms): 9,091 s on 16 vCPUs (AMD EPYC).", "anneals by molecular dynamics, and relaxations with a learned potential, and not DFT (139 atoms): 122 s on one shared H100.", "relaxations with a learned potential, and not DFT, 2 runs (139 to 149 atoms): 2 to 3 s each on one shared H100.", "rev-vdW-DF2 relaxation of a slab in our DFT code, 11 runs (139 to 149 atoms): 141 to 509 s each on 16 vCPUs (AMD EPYC, Intel Xeon).", "rev-vdW-DF2 single point on a slab in our DFT code, with a search for lower electronic states, 6 runs (139 to 149 atoms): 79 to 1,033 s each on 16 vCPUs (AMD EPYC, Intel Xeon).", "a search for a fragment's poses with the learned potential PET-MAD (94 atoms): 1,845 s on 16 vCPUs (Intel Xeon).", "a search for a fragment's poses among spectators with the learned potential PET-MAD (149 atoms): 1,564 s on 16 vCPUs (AMD EPYC).", "r²SCAN+rVV10 single point on a slab in our DFT code, with a search for lower electronic states, 3 runs (139 to 149 atoms): 143 to 494 s each on 16 vCPUs (AMD EPYC, Intel Xeon).", "optB88-vdW single point on a slab in our DFT code, with a search for lower electronic states, 3 runs (139 to 149 atoms): 50 to 88 s each on 16 vCPUs (AMD EPYC, Intel Xeon).", "RPBE single point on a slab in our DFT code, with a search for lower electronic states, 3 runs (139 to 149 atoms): 32 to 65 s each on 16 vCPUs (AMD EPYC, Intel Xeon).", "rev-vdW-DF2 force constants of an adsorbate by finite differences in our DFT code, 2 runs (149 atoms): 579 to 606 s each on 16 vCPUs (AMD EPYC).", "rev-vdW-DF2 relaxation with a molecule's height held in our DFT code, with the learned potential PET-MAD choosing the steps, 2 runs (149 atoms): 154 to 172 s each on 16 vCPUs (AMD EPYC, Intel Xeon)."]}